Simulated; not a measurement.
{"formula": "Sr3SnN", "space_group": "P6_3/mmc", "property": "band gap", "method": {"name": "HSE06, without phonons or spin–orbit coupling", "program": "dft", "known_error": "In our tests HSE06 left no gap in two magnets that are measured to have one of about 1 eV or more."}, "notes": ["The calculation keeps the crystal's symmetry, so it could miss a gap that needs orbitals or charges to order, or atoms to pair."], "caution": "The crystal's structure or ground state is in some doubt; see the notes after the results.", "values": {"band_gap_eV": 0.0, "sizes_of_the_largest_moments_within_atomic_spheres_μB": {"Sn": 0.36}}, "structure": {"cell": {"a": 7.315, "c": 6.303}, "sites": [["Sr", "6h", 0.8446, 0.6892, 0.25], ["Sn", "2c", "1/3", "2/3", 0.25], ["N", "2a", 0, 0, 0]], "relaxed_in": "r²SCAN+rVV10", "starting_structure": "a calculated one from the Alexandria database"}, "ground_state": {"method": "r²SCAN+rVV10", "program": "dft", "energy_above_hull_meV_per_atom": 25, "band_gap_eV": 0.0, "band_gap_with_spin_orbit_eV": 0.0, "magnetic_order": "ferromagnetic"}, "notes_on_the_results": {"notes": ["Neither spin has a gap at the Fermi level in HSE06.", "The remaining notes are on the crystal's structure and ground state.", "The crystal's relaxation began in space group C2/c with 10 atoms in the primitive cell, and ended within 0.03 Å of the higher symmetry of space group P6_3/mmc.", "Another structure of this formula, one from OQMD in space group Pm-3m, lies 14 meV per atom below the crystal.", "DFT often gives a metal weak moments that the real one lacks, so this one's may not be real.", "The moments vanish in a run with spin–orbit coupling, so the magnetic order that is given may exist only without it."]}, "run_times": {"this_property": ["HSE06 single point with band energies (10 atoms, 60 k-points, bands at 10 k-points, spin-polarised): 2.2 min on 16 vCPUs (Intel Xeon)."]}}